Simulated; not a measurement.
{"reaction": "[TaCl₅(H₂O)] + Cl⁻ ⇌ [TaCl₆]⁻ + H₂O", "what": "Binding of Cl⁻, to give Ta(V) with 6 × chloride, at a net charge of −1", "ligand": {"name": "chloride", "as_a_neutral_molecule": "HCl", "SMILES_without_its_movable_protons,_and_with_its_donors_numbered": "[Cl-:1]"}, "about": "An equilibrium in water at 25 °C and infinite dilution, of the sort that decides what wet etches, cleans and polishes dissolve and keep in solution. A complex here has one central atom, and is given in its lowest form found, with whatever number of bound waters that has. Ions and ligands are crossed to fill series, so many of these species would really precipitate, polymerise or react further, or form too slowly to be seen, and none of that is considered.", "series": ["Binding of Cl⁻, to give M(V) with 6 × chloride, at a net charge of −1", "Binding of L, with a charge of −1, to give Ta(V) with 6 × L, at a net charge of −1", "Binding of Cl⁻, to give Ta(V) with n × chloride, at a net charge of +5 − n"], "method": {"solvent": "There are two models of the water, both inside a continuum. The fuller one gives each solute 12 explicit outer waters, beyond any that are bound to its centre. The other has no outer waters. The continuum has no hydrogen bonds, and hydrates small or highly charged ions too weakly, so without outer waters a reaction that neutralises charge is often too favourable by many powers of ten.", "structures": "The learned potential OrbMol-v2, with a cheap continuum and corrections from DFT, searched the number of bound waters, the donors, the protons' places, the shape and the conformation. The lowest forms were then relaxed in B3LYP-D4 by PySCF, in C-PCM water with SMD's radii, with def2-SVP on H to F, def2-TZVP on heavier atoms (less the main groups' f functions), and diffuse functions on N, chalcogens and halogens. They were ranked by their free energy in ωB97M-V, the main method, less 8 kJ/mol for each bound water, which is our estimate of its gain from outer waters. The lowest was given outer waters, as were any close second and any likely form with one or two more bound waters, which may last only among outer ones. The lowest of those was then taken, by that method and the potential's vibrations, or by DFT's own where those were in doubt. It's used in every method. The model with no outer waters uses the form from which that cluster was begun, which needn't be its own lowest. Except under its clusters, a species is described below as it is with no outer waters.", "outer_waters": "The learned potential searched about 250 arrangements of the outer waters on that form, and B3LYP-D4 relaxed the whole of the likeliest cluster in which the solute keeps its protons and ligands. Its vibrations are from one-sided differences of DFT's forces, less the potential's estimate of their anharmonic error. A solute X has the chemical potential of X(H₂O)₁₂, less that of (H₂O)₁₂ at a twelfth of the liquid's concentration. One minimum so stands for the liquid's many arrangements. Bound waters may come off as it relaxes, which leaves more than 12 outer ones, and those further ones are subtracted at water's own chemical potential. The solute's conformation isn't searched again among the waters, so it may keep an inner hydrogen bond that they would really open. A free ligand, or an ion with only water's ligands, usually has the mean of two or three independent searches. Any CCSD(T) value with outer waters is ωB97M-V's, plus what CCSD(T) changes in the reaction without them, in which each proton is for this counted as H₃O⁺ less H₂O. There is none if a species has another form among the waters.", "free_energies": "All methods share the terms for nuclear motion: a rigid rotor with B3LYP-D4's unscaled harmonic vibrations, from differences of its forces, with Grimme's free-rotor entropy for modes under about 100 cm⁻¹. Small imaginary wavenumbers, which waters' nearly free turns often give, count as real. The terms include the spin's multiplicity and the symmetry number, which for a complex and its clusters is that of its donors on the nearest ideal polyhedron, halved if it's chiral and its ligand isn't. A linear complex has the whole molecule's, if that is larger. Other forms, conformers and orbital degeneracy aren't counted. Solutes are at 1 mol/L, and water is the pure liquid.", "stand_ins": "So it searched again, with a closed-shell element standing in for the centre, for the outer waters of [TaCl₅(H₂O)], and for the forms and outer waters of [TaCl₆]⁻. DFT relaxed both results with the real element, and the second was taken if it was clearly lower or a new form.", "energies": "Final energies are single points by PySCF, in the def2-TZVPD basis with density fitting, in SMD's continuum of water at 25 °C, with SMD18's radii for Br and I and at least 2 Å for each metal. Elements past Kr have def2's scalar-relativistic core potentials, and there is no other relativity, no spin–orbit coupling and no counterpoise correction. The second continuum is C-PCM, with 1.2 times the van der Waals radii (1.32 Å for H, and at least 2.4 Å for metals) and no surface tensions. The values in a vacuum are on the same structures. There most ions with two or more negative charges don't bind their last electrons, which only the basis holds in. CCSD(T) is a composite estimate of its basis limit in a vacuum, with ωB97M-V's solvation energy added: Hartree–Fock in quadruple zeta, MP2's correlation extrapolated from triple and quadruple zeta (both by PySCF), and Psi4's DLPNO-CCSD(T) less its local MP2 in triple zeta, with its normal cut-offs, but for a tight one on pairs and looser ones on triples. The bases are jun-cc-pV(n+d)Z for H, B to F and Al to Cl, cc-pwCVnZ for the d block, and aug-cc-pwCVnZ less its highest diffuse shell for the heavier p block, with core potentials from Cu on. The d block's outer cores and the heavier p block's d shells are correlated, and other cores are frozen. On 14 small reactions of ours, the local approximation was 0.014 eV (0.6% of their mean size) from canonical CCSD(T) on average, and at most 0.04 eV (3%), and bound every complex a little too weakly. The local approximation can err more for a metal's oxo ions than for other species. On seven such reactions it was within 0.04 eV of canonical CCSD(T) for four, and off by 1.0, 2.2 and 2.3 powers of ten for the rest, the last being for HMnO₄'s pKa with no outer waters, which it puts at −2.0 against the canonical −4.3 (about 50% off).", "water": "With outer waters, a water molecule's chemical potential is the step from (H₂O)₁₂ to (H₂O)₁₃, by the means of about 16 searches of each. Without them, it's that of one molecule in the continuum, at 55.34 mol/L.", "properties": "Charges, spins and Wiberg's bond orders are of ωB97M-V's orbitals in SMD, in intrinsic atomic orbitals that are built on the free atoms' Hartree–Fock orbitals. The frontier levels are that calculation's too, where the lowest empty one is often a diffuse state, and the dipole is about the centre of mass.", "tests": "Of 464 species that were searched again with twice the starts, 13 came out over 14 kJ/mol lower with outer waters, which is 2.5 powers of ten in a constant, and 13 as much higher. The largest fall was 25 kJ/mol. Of 925 searches of outer waters on ions that had several, 1 ended over 25 kJ/mol above their middle one, or the lower of two. Such a stray is left out, but wouldn't be noticed in a complex with a ligand, which nearly always has only one. In 189 reactions with no outer waters, ωB97M-V/def2-QZVPPD was 2.9 kJ/mol from the main method on average (4.2% of their free energies' mean size). In 189 reactions with no outer waters, ωB97M-V by Psi4 was 0.9 kJ/mol from the main method on average (1.3% of their free energies' mean size).", "runs": "The runs below include those on rival forms, whose warnings needn't apply to the forms that are used."}, "no_value_with_outer_waters": "No cluster of [TaCl₅(H₂O)] lasted in DFT: in 5 attempts, a hydroxide or hydronium ion split off.", "results": [{"model": "with no outer waters", "equation": "[TaCl₅(H₂O)] + Cl⁻ ⇌ [TaCl₆]⁻ + H₂O", "known_error": "Against 553 binding constants that were measured, or follow from measured constants, ωB97M-V's values with no outer waters were 9.3 powers of ten off on average (185% of their mean size), with a mean error of +9.3. The other methods' average misses were: PBE0-D3(BJ) 10.0, r²SCAN-D4 10.1, LC-ωPBE-D3(BJ) 10.4, CCSD(T) 9.1 (on 188). Between like-charged cases that differ only in the ion or the ligand, the 2741 changes were off by 121% of their measured mean size, and 93% of the 1754 of a power of ten or more had the right sign. Within one oxidation state, the 2708 changes were off by 120% of their measured mean size, and 93% of the 1736 of a power of ten or more had the right sign. The check of ωB97M-V, whose marks were 2 powers of ten, 50% and 85%, was missed. For the 270 with a ligand that we class, like this one, as binding by one donor, the mean error was +6.9, with a standard deviation of 5.1. For the 16 with this case's charges, the mean error was +8.7, with a standard deviation of 4.2. For the 39 with this ligand, the mean error was +8.3, with a standard deviation of 4.2. Too few have this ion to give an error for those.", "log₁₀ K of binding": {"ωB97M-V": 11.0, "PBE0-D3(BJ)": 12.0, "r²SCAN-D4": 11.5, "LC-ωPBE-D3(BJ)": 11.7, "CCSD(T)": 12.3}, "agreement": "The 5 methods agree in sign, and span 1.3, or 12% of ωB97M-V's value. They share the structures and the model of the water, whose errors aren't in that spread.", "in_another_continuum": {"ωB97M-V in C-PCM": 8.3}}], "free_energy's_parts_kJ_per_mol": {"ωB97M-V energy in a vacuum": -201.7, "ωB97M-V SMD solvation": 137.1, "B3LYP-D4 nuclear motion, with spin and symmetry": 1.6, "total with no outer waters": -63.0}, "species": [{"species": "[TaCl₅(H₂O)]", "spin": "singlet", "coordination_number": 6, "shape": "octahedral", "opposite_each_other": ["Cl and Cl", "Cl and Cl", "Cl and H₂O"], "bonds_to_the_centre": [{"donor": "Cl", "B3LYP-D4_lengths_Å": [2.307, 2.356, 2.356, 2.367, 2.367], "ωB97M-V_bond_orders": [1.05, 0.9, 0.9, 0.87, 0.87]}, {"donor": "H₂O", "B3LYP-D4_lengths_Å": [2.192], "ωB97M-V_bond_orders": [0.38]}], "ωB97M-V_charges_e": {"Ta": 1.38, "Cl, on average": -0.33, "H₂O": 0.25}, "most_positive_proton": {"on": "O", "ωB97M-V_charge_e": 0.462, "B3LYP-D4_bond_length_Å": 0.974}, "ωB97M-V_levels_eV": {"highest filled": -10.783, "lowest empty": -1.578}, "ωB97M-V_dipole_D": 7.29, "ωB97M-V_SMD_solvation_energy_kJ_per_mol": -58.5, "CCSD_T1_diagnostic": 0.0184, "B3LYP-D4_zero_point_energy_kJ_per_mol": 79.9, "symmetry_number": 4, "searched": {"relaxations by the learned potential": 352, "constitutions ranked by DFT": 12, "forms that DFT began to relax": 6}}, {"species": "Cl⁻", "spin": "singlet", "ωB97M-V_most_negative_donor's_charge_e": -1.0, "ωB97M-V_levels_eV": {"highest filled": -8.9, "lowest empty": 2.17}, "ωB97M-V_dipole_D": 0.0, "ωB97M-V_SMD_solvation_energy_kJ_per_mol": -269.7, "CCSD_T1_diagnostic": 0.0066, "B3LYP-D4_zero_point_energy_kJ_per_mol": 0.0, "symmetry_number": 1, "its_clusters_with_outer_waters": [{"hydrogen_bonds_given_to_the_outer_waters": 0, "hydrogen_bonds_taken_from_them": 4, "ωB97M-V_charge_on_them_e": -0.25, "ωB97M-V_chemical_potential_less_that_with_no_outer_waters_kJ_per_mol": -32.2}, {"hydrogen_bonds_given_to_the_outer_waters": 0, "hydrogen_bonds_taken_from_them": 4, "ωB97M-V_charge_on_them_e": -0.27, "ωB97M-V_chemical_potential_less_that_with_no_outer_waters_kJ_per_mol": -30.5}, {"hydrogen_bonds_given_to_the_outer_waters": 0, "hydrogen_bonds_taken_from_them": 4, "ωB97M-V_charge_on_them_e": -0.26, "ωB97M-V_chemical_potential_less_that_with_no_outer_waters_kJ_per_mol": -31.9}]}, {"species": "[TaCl₆]⁻", "spin": "singlet", "coordination_number": 6, "shape": "octahedral", "bonds_to_the_centre": [{"donor": "Cl", "B3LYP-D4_lengths_Å": [2.385, 2.386, 2.386, 2.386, 2.386, 2.386], "ωB97M-V_bond_orders": [0.83, 0.83, 0.83, 0.83, 0.83, 0.83]}], "ωB97M-V_charges_e": {"Ta": 1.31, "Cl, on average": -0.39}, "ωB97M-V_levels_eV": {"highest filled": -10.427, "lowest empty": -1.216}, "ωB97M-V_dipole_D": 0.0, "ωB97M-V_SMD_solvation_energy_kJ_per_mol": -160.3, "CCSD_T1_diagnostic": 0.0182, "B3LYP-D4_zero_point_energy_kJ_per_mol": 18.1, "B3LYP-D4_symmetric_stretch_of_the_bonds_to_the_centre_cm⁻¹": 363, "symmetry_number": 24, "searched": {"relaxations by the learned potential": 704, "constitutions ranked by DFT": 9, "forms that DFT began to relax": 3}, "B3LYP-D4_harmonic_wavenumbers_cm⁻¹": "86 87 87 144 145 145 170 171 172 280 280 296 297 297 363", "B3LYP-D4_atoms_Å": "Ta 0.000 0.000 0.000; Cl -0.365 2.237 0.745; Cl 0.365 -2.237 -0.745; Cl 2.281 0.146 0.683; Cl -0.596 -0.816 2.161; Cl -2.281 -0.146 -0.683; Cl 0.595 0.816 -2.161", "its_clusters_with_outer_waters": [{"hydrogen_bonds_given_to_the_outer_waters": 0, "hydrogen_bonds_taken_from_them": 3, "ωB97M-V_charge_on_them_e": -0.08, "B3LYP-D4_bonds_to_the_centre_Å": {"Cl": [2.362, 2.369, 2.375, 2.376, 2.403, 2.429]}, "ωB97M-V_chemical_potential_less_that_with_no_outer_waters_kJ_per_mol": 29.4}], "the_first_cluster's_B3LYP-D4_atoms_Å": "Ta 0.000 0.000 0.000; Cl 0.334 1.114 2.071; Cl -0.225 -1.169 -2.057; Cl 1.396 -1.815 0.812; Cl -1.903 -1.108 0.873; Cl -1.336 1.776 -0.799; Cl 1.969 1.069 -0.869; O 5.752 -1.976 2.805; H 5.737 -1.945 1.817; H 6.434 -1.303 3.027; O 6.402 1.026 0.719; H 6.759 1.725 0.151; H 5.528 1.361 1.059; O 7.698 0.031 2.902; H 7.824 0.697 3.594; H 7.295 0.509 2.133; O 9.719 -3.525 3.973; H 9.800 -2.790 3.312; H 9.644 -3.085 4.833; O 4.023 1.741 1.765; H 3.367 1.711 1.050; H 3.812 0.947 2.322; O 5.979 -1.629 0.074; H 5.211 -1.781 -0.524; H 6.112 -0.656 0.139; O 8.133 -3.294 0.402; H 7.373 -2.700 0.191; H 7.838 -3.784 1.207; O 7.290 -4.340 2.850; H 8.110 -4.104 3.343; H 6.708 -3.553 2.950; O 3.469 -0.499 3.237; H 2.774 -0.934 2.717; H 4.266 -1.075 3.120; O 8.810 -4.946 -1.688; H 8.578 -4.350 -0.934; H 9.750 -4.779 -1.851; O 9.737 -1.627 1.991; H 9.073 -0.981 2.323; H 9.232 -2.177 1.348; O 3.805 -2.221 -1.523; H 3.011 -2.092 -0.976; H 3.681 -1.627 -2.280"}], "run_times": ["a search by a learned potential (OrbMol-v2, with a cheap continuum), with single points by B3LYP-D4 in C-PCM water in PySCF, 3 runs (3 to 15 atoms): 18 to 123 s each on 8 vCPUs (AMD EPYC).", "relaxation of the likeliest forms by B3LYP-D4 in C-PCM water, in PySCF, 3 runs (7 to 12 atoms): 40 to 211 s each on 8 vCPUs (AMD EPYC, Intel Xeon).", "a search by a learned potential (OrbMol-v2, with a cheap continuum), with single points and forces by B3LYP-D4 in C-PCM water in PySCF, 2 runs (13 to 15 atoms): 95 to 173 s each on 8 vCPUs (AMD EPYC, Intel Xeon).", "relaxation of the likeliest forms by B3LYP-D4 in C-PCM water, in PySCF (3 atoms): 17 s on 4 vCPUs (AMD EPYC).", "vibrations by B3LYP-D4 in C-PCM water, in PySCF (3 atoms): 5 s on 4 vCPUs (AMD EPYC).", "def2-TZVPD single points in PySCF, in four functionals in SMD water, and in ωB97M-V also in C-PCM and a vacuum, 5 runs (1 to 9 atoms): 9 to 228 s each on 4 vCPUs (AMD EPYC).", "vibrations by B3LYP-D4 in C-PCM water, in PySCF, 2 runs (7 to 9 atoms): 83 to 125 s each on 16 vCPUs (AMD EPYC, Intel Xeon).", "a search for forms with more bound waters by a learned potential (OrbMol-v2, with a cheap continuum), with single points by B3LYP-D4 in C-PCM water in PySCF, 2 runs (10 to 12 atoms): 27 to 32 s each on 8 vCPUs (AMD EPYC).", "a search of outer waters by a learned potential (OrbMol-v2, with a cheap continuum), 5 runs (37 to 45 atoms): 419 to 503 s each on 32 vCPUs (AMD EPYC, Intel Xeon).", "relaxation with outer waters by B3LYP-D4 in C-PCM water, in PySCF, 7 runs (37 to 45 atoms): 310 to 2,319 s each on 16 vCPUs (AMD EPYC, Intel Xeon).", "a search of outer waters by a learned potential (OrbMol-v2, with a cheap continuum), with a closed-shell stand-in for the centre, 2 runs (43 to 45 atoms): 754 to 851 s each on 32 vCPUs (AMD EPYC).", "single point by B3LYP-D4 in C-PCM water, in PySCF (1 atoms): 11 s on 4 vCPUs (AMD EPYC).", "vibrations with outer waters by B3LYP-D4 in C-PCM water, in PySCF, 5 runs (37 to 43 atoms): 642 to 1,420 s each on 32 vCPUs (AMD EPYC).", "def2-TZVPD single points in PySCF, in three functionals in SMD water, 3 runs (37 atoms): 535 to 639 s each on 8 vCPUs (AMD EPYC, Intel Xeon).", "a search by a learned potential (OrbMol-v2, with a cheap continuum and a closed-shell stand-in for the centre), with single points and forces by B3LYP-D4 in C-PCM water in PySCF, 2 runs (10 atoms): 75 to 81 s each on 8 vCPUs (AMD EPYC).", "def2-TZVPD single points in PySCF, in three functionals in SMD water (43 atoms): 1,304 s on 16 vCPUs (AMD EPYC)."]}